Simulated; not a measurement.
{"formula": "BaRu2Ga2B", "space_group": "P4/mmm", "property": "relaxed structure and formation energy", "method": {"name": "r²SCAN", "program": "dft", "known_error": "On alloys and other crystals with few anions or none in our tests, it missed measured formation enthalpies by 0.05 eV per atom and volumes by 1.5% on average. Its competing phases and elements may have used one too. Put on one zero, their energies agreed within 0.13 meV per atom in nine of ten, but about one magnetic run in fifty ended in another state."}, "notes": ["A learned potential took the relaxation's first steps, and DFT finished it. No distortion of lower symmetry was looked for, except any that an order of spins or orbitals brings, so the crystal may be unstable against one.", "The hull is built from a list of measured and predicted phases of these elements, in the same method. Most of those were relaxed by a learned potential and then loosely by DFT, which in a few left the potential's cell as it was.", "In our tests the cohesive energies of 22 transition metals missed by 0.4 eV per atom on average, and a compound carries its elements' errors in proportion.", "The states at the Fermi level are averaged over about 0.1 eV.", "Our list of phases has no other structure of this formula, so none was compared."], "structure": {"cell": {"a": 4.221, "c": 6.106}, "sites": [["Ba", "1a", 0, 0, 0], ["Ru", "2e", 0, 0.5, 0.5], ["Ga", "2h", 0.5, 0.5, 0.2651], ["B", "1b", 0, 0, 0.5]], "relaxed_in": "r²SCAN", "before_relaxation": {"source": "a calculated one, made by putting other elements into a structure from the Materials Project or the Crystallography Open Database and relaxing it with the learned potential PET-OMat", "space_group": "P4/mmm", "cell": {"a": 4.241, "c": 6.185}, "sites": [["Ba", "1a", 0, 0, 0], ["Ru", "2e", 0, 0.5, 0.5], ["Ga", "2h", 0.5, 0.5, 0.262], ["B", "1b", 0, 0, 0.5]]}}, "values": {"formation_energy_eV_per_atom": -0.472, "energy_above_hull_meV_per_atom": 0, "cohesive_energy_eV_per_atom": 4.89, "band_gap_eV": 0.0, "states_at_fermi_level_per_eV_per_atom": 0.46, "unenhanced_sommerfeld_coefficient_mJ_per_K2_per_mol_of_atoms": 1.08, "density_g_per_cm3": 7.47, "volume_Å3_per_atom": 18.13, "magnetic_order": "none", "dimensions_of_bonding": 3, "is_polar": false, "nearest_neighbours_Å": {"Ru–B": 2.11, "Ru–Ga": 2.55, "Ba–B": 3.05}, "neighbours": {"Ba": "2 B at 3.05 Å (180° apart), 8 Ga at 3.40 Å and 8 Ru at 3.71 Å", "Ru": "2 B at 2.11 Å (180° apart), 4 Ga at 2.55 Å, 4 Ru at 2.98 Å and 4 Ba at 3.71 Å", "Ga": "4 Ru at 2.55 Å, 2 Ga at 2.87 and 3.24 Å, 4 B at 3.31 Å and 4 Ba at 3.40 Å", "B": "4 Ru at 2.11 Å and 2 Ba at 3.05 Å [BRu₄Ba₂ octahedron]"}, "lowest_mixture_of_other_formulas": [{"formula": "BaRuGa3", "space_group": "Pm-3m", "share_of_atoms": 0.556, "formation_energy_eV_per_atom": -0.529, "structure_is_from": "Alexandria"}, {"formula": "BaRu2B2", "space_group": "I4/mmm", "share_of_atoms": 0.278, "formation_energy_eV_per_atom": -0.363, "structure_is_from": "Alexandria"}, {"formula": "RuB", "space_group": "P-6m2", "share_of_atoms": 0.111, "formation_energy_eV_per_atom": -0.356, "structure_is_by_analogy": true}, {"formula": "Ru", "share_of_atoms": 0.056}], "energy_above_that_mixture_meV_per_atom": -37}, "notes_on_the_results": {"notes": ["The formation energy is relative to bcc Ba, hcp Ru, α-Ga and α-rhombohedral B.", "No lower state came from starting with parallel or opposed spins."]}, "run_times": {"relaxation_and_ground_state": ["The learned potential PET-MAD, first guess at the structure, which DFT may not use (6 atoms): 12 s on 4 vCPUs (AMD EPYC).", "r²SCAN single point, 12 runs: from 5 s (6 atoms, 294 k-points, light settings) to 25 s (12 atoms, 144 k-points, spin-polarised, light settings) on 4 vCPUs, summing to 2.5 min.", "r²SCAN relaxation (6 atoms, 384 k-points, 5 steps): 23 s on 4 vCPUs (Intel Xeon Platinum 8259CL).", "r²SCAN single point with band energies (6 atoms, 392 k-points, bands at 193 k-points): 7 s on 4 vCPUs (Intel Xeon 6975P-C).", "Together these used 13 vCPU-minutes."]}}